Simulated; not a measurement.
{"formula": "MgMn2RuC", "space_group": "P4/mmm", "property": "orbital make-up of the electronic states", "method": {"name": "r²SCAN, with Löwdin's projections of the states", "program": "our DFT code", "known_error": "In our tests on 61 crystals, our DFT code and VASP agreed within 0.05 eV on a centre and 1 point on a share nine times in ten, but another choice of orbitals often changes a share by 10 to 60% of itself, and typically moves a centre by 0.1 eV, or by 0.3 for an early metal's d and 0.7 for a metal's p."}, "notes": ["Our DFT code projects the states on free atoms' orbitals, made orthogonal by Löwdin's method, and our own script averages over energy, so counts and shares are approximate.", "A shell's centre is the mean energy of the middle 80% of its filled states, over all its element's atoms, and its marks are the means around their 10% and 90% points. Its count includes its share of the bonds, so a formally empty shell has one too.", "Energies are from the Fermi level, and states are counted down to −12 eV, or −17 for C 2p. A shell may have gaps between its marks, so its centre is a mean and needn't be a level. Weight in a distant band can pull a mark far out, and the centre too.", "Densities of states are of both spins, and are converged to about 5%, except beside narrow peaks and in dips. Those at the Fermi level are averaged over about 0.1 eV, so beside a steep edge they take in its tail.", "The rest of the states lies in shells that aren't named, such as most elements' outer s, or in no orbital, as between the atoms. Most metals' empty p shells aren't projected on, so their neighbours' counts and shares take in part of that weight.", "The remaining notes are on the crystal's structure and ground state.", "r²SCAN can give a metal moments that are too large, or that the real one lacks, and can choose the wrong order.", "r²SCAN's large moments on Mn made several metals' volumes over 5% too large in our tests."], "structure": {"cell": {"a": 4.04, "c": 4.029}, "sites": [["Mg", "1a", 0, 0, 0], ["Mn", "2e", 0, 0.5, 0.5], ["Ru", "1c", 0.5, 0.5, 0], ["C", "1d", 0.5, 0.5, 0.5]], "relaxed_in": "r²SCAN", "starting_structure": "a calculated one from the Alexandria database"}, "values": {"filled_shells": {"Mn 3d": {"electrons_per_atom": 5.6, "centre_eV": -2.89, "lower_mark_eV": -4.9, "upper_mark_eV": -1.1}, "Ru 4d": {"electrons_per_atom": 7.4, "centre_eV": -2.57, "lower_mark_eV": -5.5, "upper_mark_eV": -0.9}, "C 2p": {"electrons_per_atom": 3.5, "centre_eV": -5.05, "lower_mark_eV": -6.8, "upper_mark_eV": -1.8}}, "states_at_the_fermi_level_per_eV_per_atom": 0.31, "mean_states_per_eV_per_atom_in_ranges_from_the_fermi_level": {"−1.5 to 0 eV": 0.59, "−0.3 to 0 eV": 0.34, "0 to 0.3 eV": 0.38, "0 to 1.5 eV": 0.6}, "shares_at_the_fermi_level_percent": {"Mn 3d": 38, "Ru 4d": 36, "C 2p": 7, "the rest": 18}, "states_at_the_fermi_level_per_eV_per_atom_of_its_element": {"Mn 3d": 0.3, "Ru 4d": 0.57, "C 2p": 0.11}}, "ground_state": {"method": "r²SCAN", "program": "our DFT code", "energy_above_hull_meV_per_atom": 0, "magnetic_order": "antiferromagnetic"}, "notes_on_the_results": {"notes": ["Within 1.5 eV of the Fermi level the density of states, per eV and atom and averaged over about 0.1 eV, is highest (1.06) at +1.00 eV. It stays above half of that from +0.68 to +1.43 eV. Within 1.5 eV of the Fermi level it is lowest (0.29) at −0.60 eV."]}, "run_times": {"this_property": ["Our DFT code, r²SCAN single point with density of states (10 atoms, 405 k-points, 2,048-point k-mesh for the density of states, spin-polarised): 23 s on 16 vCPUs (Intel Xeon)."]}}